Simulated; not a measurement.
{"subject": "Diffusion of one Al adatom on Pt(111) under 3% of biaxial compression", "series": ["Adatoms on Pt(111) under 3% of biaxial compression, in which the adatom changes", "Al adatoms on Pt(111), under strain, in which the biaxial strain changes"], "substrate": "The cell has Pt₆₄ and one adatom, in 10.77 × 10.77 Å at 60°, and is 22.3 Å high. It was cut from the fcc crystal (a = 3.926 Å in r²SCAN+rVV10), with close-packed rows along x, and its lowest 32 atoms are held. The clean slab was relaxed in each semilocal method, also from one random shake, which found nothing lower by over 0.02 eV. The lowest site's slab was also relaxed without its adatom. That found nothing lower in PBEsol and RPBE. No other reconstruction was tried, whatever the real face does.", "method": {"r²SCAN+rVV10": "Plane-wave PAW in the DFT code, with a cutoff of 570 eV (the middle of a smooth one), 3 × 3 k-points centred on Γ, Gaussian smearing of 0.15 eV extrapolated to zero, and a dipole correction. Sites and saddles were run without spin, unless a test of each found a lower magnetic state. Each site and saddle is converged to 0.03 eV/Å on DFT's own forces, and each saddle's DFT curvature along its path is negative or nearly zero, unless a doubt says otherwise. Forces had an SCF tolerance of 1e-6 eV an atom, which is looser than the default. Each energy had the default, and the program's search for lower electronic states.", "PBEsol": "Converged in the same way at its own lattice constant (-0.2%), with a cutoff of 420 eV. Its points began at r²SCAN+rVV10's, and it had no search of its own for other sites or paths.", "RPBE": "Converged in the same way at its own lattice constant (+1.7%), with a cutoff of 420 eV. Its points began at r²SCAN+rVV10's, and it had no search of its own for other sites or paths.", "search": "The learned potential PET-MAD-S v1.6.0, corrected to this case's 23 r²SCAN+rVV10 points, proposed the structures. From 6 unlike places it found 5 sites and traced 6 paths between sites, and 6 exchanges with one surface atom, of which DFT followed the lowest if it came within about 0.6 eV of the hops. Every energy here is DFT's, but which sites a saddle joins, and the stability of each point in other directions, rest on that corrected potential. An exchange that DFT didn't follow can still end far below the adatom's lowest site.", "left_out": "The energies have no zero-point or thermal part, and no spin–orbit coupling. The cell is neutral, and the surface has no defects but those named."}, "known_errors": ["No measurement on a strained, capped, alloyed or partly covered metal was compared. Against 87 measured barriers on flat faces, mostly of metals, r²SCAN+rVV10's median error is 26% (0.08 eV), more often too high than too low, which misses our mark of 20%. Between cases that share an adatom or a substrate and differ by over 0.1 eV, it has the right order in 169 of 186 pairs, with a mean error of 47% of the mean difference. The measurements have errors too, and those of different laboratories sometimes differ severalfold. On the 67 that all three have, the median errors are 25% in r²SCAN+rVV10, 26% in PBEsol and 19% in RPBE.", "Against 26 measured adsorption energies of metal atoms, nearly all on metals, r²SCAN+rVV10's median error is 26% (0.53 eV; always guessing the measured median gives 15%), and it binds too strongly in 21. That misses our mark of 10%.", "A harder search from other starts, begun on another potential, was made for 24 random cases of this sort. It changed none of 31 barriers by over 0.03 eV, and 2 more had a value in only one of the searches. Rearranged structures are only met by chance, and it met one over 0.1 eV below the usual search's lowest in 1 of those cases. In one its lowest site was 1.6 eV (20%) higher.", "In 15 random cases on flat metals, two more layers with a finer k-mesh and more vacuum changed barriers by a mean of 0.01 eV (2% of their mean size) and at most 0.03 eV, and adsorption energies by a mean of 0.04 eV (1% or less of their mean size) and at most 0.14 eV. In 1 case the larger cell gave no barrier. In one more the two cells' lowest sites were unlike structures, 2.8 eV apart.", "In 11 random cases on flat metals, a wider cell changed barriers by a mean of 0.01 eV (3% of their mean size) and at most 0.07 eV, and adsorption energies by a mean of 0.04 eV (1% of their mean size) and at most 0.11 eV. In one more the two cells' lowest sites were unlike structures, 1.1 eV apart."], "meanings": "An adsorption energy is from the clean slab and the free atom, and is negative where the atom binds. A barrier for hopping is the highest saddle on the lowest route that was found from the adatom's lowest site to a copy of it, less that site's energy. A structure counts as rearranged, and not as a site, if an atom of the slab has left its place, or if the adatom lies over 2 Å below where it would touch the slab from above (by covalent radii).", "doubts": ["Some of these results are doubtful; see the notes after them."], "energies_eV": {"barrier for hopping, in the easiest direction": {"PBEsol": 0.199, "RPBE": 0.194}, "adsorption energy": {"PBEsol": -5.078, "RPBE": -4.328}}, "not_found": ["The barrier for hopping in the easiest direction isn't given in r²SCAN+rVV10, as its saddle lies on another arrangement of the whole top layer than its site.", "The adsorption energy isn't given in r²SCAN+rVV10, as the adatom sets off a change of the whole top layer, which the clean slab lacks."], "agreement_between_methods": ["The barrier for hopping spans 0.005 eV among these 2 methods, or 3% of their mean size.", "The adsorption energy spans 0.750 eV among these 2 methods, or 16% of their mean size.", "They agree on the sign of each energy that more than one of them gives."], "rates_per_second": {"about": "At 25, 100, 250 and 400 °C, for crossing one copy of that saddle from the site that its barrier counts from, by transition-state theory with no tunnelling or recrossing. The prefactors haven't been checked against measurements, and an error of 0.1 eV in a barrier changes a rate 49-fold at 25 °C and 5.6-fold at 400 °C.", "hopping, in the easiest direction": {"prefactor": "6.2e12, 7.8e12, 1.1e13, 1.4e13 (assumed to be kT/h, so these rates may be tenfold off or more)", "PBEsol": "2.7e9, 1.6e10, 1.3e11, 4.5e11", "RPBE": "3.3e9, 1.9e10, 1.5e11, 4.9e11", "fastest_over_slowest": "1.2, 1.2, 1.1, 1.1"}}, "sites_and_saddles_in_r²SCAN+rVV10": {"lowest site": {"nearest_neighbours_A": "1 Pt at 2.39, 2 Pt at 2.41", "height_over_the_clean_slab's_outermost_atom_A": 1.94, "most_displaced_atom_of_the_slab": "Pt, by 0.84 Å", "adatom's_Bader_charge_e": 1.49, "adatom's_Hirshfeld_moment_muB": 0.0, "change_in_the_work_function_eV": -0.65, "atoms_around_the_adatom_A": "Al 0.00 0.00 0.00; Pt 1.37 0.79 -1.80; Pt -1.41 0.77 -1.79; Pt -0.03 -1.61 -1.79; Pt -0.03 3.11 -1.89; Pt 2.68 -1.58 -1.89; Pt -2.73 -1.58 -1.90"}, "saddle of the hop, whose barrier isn't given": {"energy_over_the_lowest_site_eV": 0.25, "place": "a bridge", "nearest_neighbours_A": "2 Pt at 2.35", "height_over_the_clean_slab's_outermost_atom_A": 1.88, "most_displaced_atom_of_the_slab": "Pt, by 0.23 Å", "adatom's_Bader_charge_e": 1.44, "adatom's_Hirshfeld_moment_muB": 0.18, "cell's_moment_muB": 0.24, "change_in_the_work_function_eV": -0.55, "adatom's_rough_share_of_the_motion_along_the_path": 0.89, "atoms_around_the_adatom_A": "Al 0.00 0.00 0.00; Pt 0.71 1.23 -1.87; Pt -0.71 -1.23 -1.87; Pt 1.99 -1.15 -1.66; Pt -2.01 1.16 -1.68; Pt 3.38 1.18 -1.89; Pt 0.67 -3.52 -1.89; Pt -0.69 3.52 -1.90; Pt -3.39 -1.17 -1.90"}, "other site 1": {"energy_over_the_lowest_site_eV": 0.031, "place": "an hcp hollow (above an atom of the second layer)", "nearest_neighbours_A": "3 Pt at 2.40", "height_over_the_clean_slab's_outermost_atom_A": 1.92, "most_displaced_atom_of_the_slab": "Pt, by 0.13 Å", "adatom's_Bader_charge_e": 1.5, "adatom's_Hirshfeld_moment_muB": 0.23, "cell's_moment_muB": 0.37, "change_in_the_work_function_eV": -0.6, "atoms_around_the_adatom_A": "Al 0.00 0.00 0.00; Pt 0.00 -1.60 -1.80; Pt -1.38 0.80 -1.80; Pt 1.38 0.80 -1.80; Pt -2.70 -1.56 -1.92; Pt 2.70 -1.56 -1.92; Pt 0.00 3.12 -1.92"}, "other site 2": {"energy_over_the_lowest_site_eV": 0.04, "place": "an fcc hollow (above no atom of the second layer)", "nearest_neighbours_A": "3 Pt at 2.40", "height_over_the_clean_slab's_outermost_atom_A": 1.94, "most_displaced_atom_of_the_slab": "Pt, by 0.14 Å", "adatom's_Bader_charge_e": 1.49, "adatom's_Hirshfeld_moment_muB": 0.21, "cell's_moment_muB": 0.34, "change_in_the_work_function_eV": -0.59, "atoms_around_the_adatom_A": "Al 0.00 0.00 0.00; Pt 0.00 1.59 -1.80; Pt 1.37 -0.80 -1.80; Pt -1.38 -0.80 -1.80; Pt 2.70 1.56 -1.94; Pt -2.71 1.56 -1.94; Pt 0.00 -3.13 -1.94"}, "other site 3": {"energy_over_the_lowest_site_eV": 0.003, "nearest_neighbours_A": "1 Pt at 2.39, 2 Pt at 2.41", "height_over_the_clean_slab's_outermost_atom_A": 1.95, "most_displaced_atom_of_the_slab": "Pt, by 0.88 Å", "adatom's_Bader_charge_e": 1.48, "adatom's_Hirshfeld_moment_muB": 0.0, "change_in_the_work_function_eV": -0.66, "atoms_around_the_adatom_A": "Al 0.00 0.00 0.00; Pt -1.33 -0.77 -1.83; Pt 1.44 -0.76 -1.78; Pt 0.07 1.63 -1.78; Pt 0.06 -3.09 -1.91; Pt -2.65 1.60 -1.91; Pt 2.77 1.60 -1.90"}}, "clean_surface": {"work_function_eV": {"r²SCAN+rVV10": 5.86, "PBEsol": 5.83, "RPBE": 5.59}, "top_layer's_d_band_centre_from_the_Fermi_level_eV": {"r²SCAN+rVV10": {"Pt": -2.46}}}, "free_atom": {"moment_muB": {"r²SCAN+rVV10": 1.0, "PBEsol": 1.0, "RPBE": 1.0}}, "notes_on_the_results": {"doubts": ["At the lowest site an atom far from the adatom has moved by 0.8 Å, so its energy probably depends on the cell's size.", "At the other site 3 an atom far from the adatom has moved by 0.8 Å, so its energy probably depends on the cell's size.", "For the clean slab, the program warned in r²SCAN+rVV10 that it couldn't rule out a lower magnetic state."]}, "run_times": ["r²SCAN+rVV10 relaxation of a bulk metal in the DFT code (1 atoms): 10 s on 8 vCPUs (AMD EPYC).", "r²SCAN+rVV10 relaxation of a clean slab (64 atoms): 1,157 s on 16 vCPUs (AMD EPYC).", "search for sites and paths on the learned potential PET-MAD-S v1.6.0 (65 atoms): 2,323 s on 8 vCPUs (AMD EPYC).", "r²SCAN+rVV10 single points that steer the search in the DFT code, 3 runs (65 atoms): 13 to 17 s each on one H100.", "search for sites and paths on the learned potential PET-MAD-S v1.6.0, corrected to the DFT points so far, 5 runs (65 atoms): 269 to 617 s each on 8 vCPUs (AMD EPYC, Intel Xeon).", "r²SCAN+rVV10 points that settle a minimum, and its search for lower states, in the DFT code, 5 runs (65 atoms): 48 to 105 s each on one H100.", "r²SCAN+rVV10 points that settle a saddle, and its search for lower states, in the DFT code (65 atoms): 95 s on one H100.", "r²SCAN+rVV10 single point of a clean slab, with the search for lower states, in the DFT code (64 atoms): 2,560 s on 16 vCPUs (Intel Xeon).", "r²SCAN+rVV10 states of a free atom in the DFT code (1 atoms): 332 s on 8 vCPUs (AMD EPYC).", "r²SCAN+rVV10 single points for the adatom's vibrations in the DFT code, 2 runs (65 atoms): 42 to 47 s each on one H100.", "PBEsol relaxation of a bulk metal in the DFT code (1 atoms): 7 s on 8 vCPUs (AMD EPYC).", "PBEsol relaxation of a clean slab, 2 runs (64 atoms): 22 to 291 s each on 16 vCPUs (AMD EPYC, Intel Xeon 6975P-C).", "PBEsol single point of a clean slab, with the search for lower states, in the DFT code (64 atoms): 291 s on 16 vCPUs (AMD EPYC 9755).", "PBEsol states of a free atom in the DFT code (1 atoms): 65 s on 8 vCPUs (AMD EPYC).", "PBEsol points that settle a minimum, and its search for lower states, in the DFT code, 3 runs (65 atoms): 34 to 60 s each on one H100.", "PBEsol points that settle a saddle, and its search for lower states, in the DFT code (65 atoms): 37 s on one H100.", "RPBE relaxation of a bulk metal in the DFT code (1 atoms): 8 s on 8 vCPUs (AMD EPYC).", "RPBE relaxation of a clean slab, 2 runs (64 atoms): 16 to 419 s each on 16 vCPUs (AMD EPYC, Intel Xeon 6975P-C).", "RPBE single point of a clean slab, with the search for lower states, in the DFT code (64 atoms): 223 s on 16 vCPUs (AMD EPYC).", "RPBE states of a free atom in the DFT code (1 atoms): 41 s on 8 vCPUs (AMD EPYC).", "RPBE points that settle a minimum, and its search for lower states, in the DFT code, 3 runs (65 atoms): 26 to 35 s each on one H100.", "RPBE points that settle a saddle, and its search for lower states, in the DFT code (65 atoms): 30 s on one H100.", "r²SCAN+rVV10 relaxation of a clean slab (64 atoms): 12 s on one H100.", "r²SCAN+rVV10 single point of a clean slab, with the search for lower states, in the DFT code (64 atoms): 62 s on one H100.", "PBEsol relaxation of a clean slab (64 atoms): 11 s on one H100.", "PBEsol single point of a clean slab, with the search for lower states, in the DFT code (64 atoms): 18 s on one H100.", "RPBE relaxation of a clean slab (64 atoms): 11 s on one H100.", "RPBE single point of a clean slab, with the search for lower states, in the DFT code (64 atoms): 19 s on one H100."]}